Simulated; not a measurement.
{"step": "CHCHC* → CHC* + CH*", "covered_by": "N*, 4 in the cell, or 4.0 a nm²", "face": "Rh(111)", "about": "Part of a network of reactions for the thermal atomic layer deposition of Rh on itself. The slab was cut from the crystal at rev-vdW-DF2's lattice (a = 3.811 Å), and is 6.6 Å thick, with its lowest 50% of atoms held. In rev-vdW-DF2's tests of this slab with Cl, CO and an adatom, a finer k-mesh than the energies' moved an energy of adsorption by up to 0.01 eV (0.6%), a wider cell (where the site was the same) by 0.04 eV (2.1%), and more held layers by 0.06 eV (3.0%), where the percentages are of those energies' mean size. The clean slab has no moment in rev-vdW-DF2, but r²SCAN+rVV10 has a magnetic state that is 3 meV an atom lower, which isn't used.", "method": "Plane-wave PAW DFT in our DFT code. rev-vdW-DF2 made the structures and vibrations, from starts that learned potentials proposed, and r²SCAN+rVV10, optB88-vdW and RPBE are single points on those structures. optB88-vdW is close kin to rev-vdW-DF2, so their agreement shows little. RPBE has no dispersion, so it binds large fragments too weakly, to the slab and to each other. A star marks what is adsorbed. Energies are electronic, with no zero-point energy unless they say so. PET-MAD ran with D3 dispersion. The slab is Rh64, with its lowest 32 atoms held, in a cell of 1.01 nm² by 22.5 Å, with a dipole correction. Its k-mesh is 2×2 shifted for structures and 3×3 shifted for energies, which are extrapolated from a Gaussian smearing of 0.2 eV. Each energy had a search for lower electronic states. rev-vdW-DF2's also tested for a magnet, and the other methods have spin only where it found one. In a bond or a structure the slab's atoms are marked (s) and the layer's (l), and z is from the slab's highest atom under the layer alone. Atoms count as bonded within 1.22 times the sum of their covalent radii plus 0.1 Å, and hollows of different stacking aren't told apart. Wavenumbers are with the slab held still, so by the reduced mass the stretch of a bond to one of its atoms is too low, by up to about half where that atom is much the lighter. The layer is held still too, so the stretch of a heavy atom's bond to one of its light atoms can be several times too low. The layer's copies are spectators, and whatever the equation names is added to them. Every structure has that same count, which stay whole on the slab but are arranged anew, and its energy is taken against the layer alone, as its own search arranged it, which needn't be the lowest way. What is added can squeeze the spectators into the rest of a small cell, which can cost more than on a wide face at this coverage. Only a metal atom that is added, bare or in a complex, may bond to spectators, and not if one of its ligands is their like. Any other bond to one counts as another species, and so as another step. Whether such a layer would form, or last at a process's temperature, isn't tested here. Each reactant and product is at its lowest found, in a cell of its own with the whole layer.", "the_layer_alone_in_rev-vdW-DF2": {"copies_by_their_bonds": {"N to 3 Rh": 4}}, "search": "The learned potential PET-MAD began 18 scans and 40 guesses with the bonds half made, tried tops in 64 further arrangements of the spectators, and refined the lowest. DFT tried 3 of its lowest paths, and a lower one may exist. Moves between sites, of the spectators too, are taken to be faster than the step.", "known_errors": ["Against 15 barriers of small molecules on Ru, Rh, Ir and NiAl, derived from measurements (three are those of functionals that match molecular beams, one of them RPBE), the mean absolute error was 0.41 eV (46% of the mean size) in rev-vdW-DF2, 0.50 (55%) in r²SCAN+rVV10, 0.35 (39%) in optB88-vdW and 0.16 (18%) in RPBE. On average rev-vdW-DF2 put the 7 from the gas 0.56 eV (77%) too low, the 5 splittings on the surface 0.29 eV (31%) too low and the 3 recombinations 0.28 eV (22%) too high. In rev-vdW-DF2, 29 differences between them of over 0.2 eV (0.87 on average) were 58% off, and 86% had the right sign. So rev-vdW-DF2 missed our pass mark (0.2 eV and 25%, with differences under 50% off and 85% right in sign). RPBE met it. Trends between faces are barely tested. No measured case had a halogen, a precursor or a large ligand, or was on Mo or a silicide.", "That check is of clean faces. Among spectators only two values were checked, water's binding among O on Ru and CO's barrier to burning among O on Rh (with 0.44 of a layer, against the measured 0.5), and the mean absolute error was 0.18 eV (20% of the mean size) in rev-vdW-DF2, 0.33 (37%) in r²SCAN+rVV10, 0.18 (21%) in optB88-vdW and 0.27 (30%) in RPBE. These are too few for a pass.", "A lower arrangement may exist. A fragment that is no step's reactant has seldom had such a start.", "Of 161 random states and tops on covered faces, a search twice as long from another seed found one lower by over 0.1 eV for 29 (18%), by 1.12 eV at most, and only a higher one for 25. It found one for 1 of the 2 that had none.", "In 14 random cases with no spin in the narrower cells, VASP's r²SCAN+rVV10 gave the saddles' heights over their two ends within 0.008 eV of this program's on average (1.0% of their mean size), and 0.04 eV at worst."], "outcome": "The top is a saddle that was converged on DFT's forces, with a negative curvature along its mode. DFT relaxations from its two sides gave the structures before and after it. Those could stop at 0.05 eV/Å, so either may be a shelf and no true minimum.", "top_above_the_reactants_eV": {"covered": {"rev-vdW-DF2": 1.23, "r²SCAN+rVV10": 1.28, "optB88-vdW": 1.25, "RPBE": 1.25, "range": "0.05 eV, 4% of their mean size (0.05 eV without RPBE)"}, "clean": {"rev-vdW-DF2": 1.14, "r²SCAN+rVV10": 1.19, "optB88-vdW": 1.17, "RPBE": 1.18}}, "top_above_the_products_eV": {"covered": {"rev-vdW-DF2": 0.96, "r²SCAN+rVV10": 1.07, "optB88-vdW": 0.96, "RPBE": 0.97, "range": "0.11 eV, 11% of their mean size (0.11 eV without RPBE)"}, "clean": {"rev-vdW-DF2": 1.21, "r²SCAN+rVV10": 1.35, "optB88-vdW": 1.17, "RPBE": 1.19}}, "reaction_energy_eV": {"covered": {"rev-vdW-DF2": 0.27, "r²SCAN+rVV10": 0.21, "optB88-vdW": 0.29, "RPBE": 0.28, "range": "0.08 eV, 30% of their mean size (0.08 eV without RPBE)", "signs": "agree"}, "clean": {"rev-vdW-DF2": -0.07, "r²SCAN+rVV10": -0.16, "optB88-vdW": 0.0, "RPBE": -0.01}}, "rise_of_the_top_from_the_clean_face_eV": {"rev-vdW-DF2": 0.48, "r²SCAN+rVV10": 0.52, "optB88-vdW": 0.45, "RPBE": 0.41, "range": "0.11 eV, 24% of their mean size (0.07 eV without RPBE)", "signs": "agree"}, "rates": {"about": "By transition-state theory, at kT/h over the highest in free energy of the top and the two sides, with no tunnelling, diffusion or count of equivalent paths. Where two fragments meet, a constant is per site, and is to be multiplied by both coverages. The adsorbate's atoms vibrate harmonically on a rigid slab, with imaginary modes and those under 50 cm⁻¹ raised to that, which understates the entropy of what is loosely bound. They leave out the layer's own vibrations and the entropy of its arrangements.", "°C": [200, 300, 400], "forward": {"rev-vdW-DF2_zero_point_change_to_the_top_eV": -0.11, "rev-vdW-DF2_prefactor_over_the_top_at_300_°C_per_s": "1.2e+13", "log10_rate_constant_per_s": {"rev-vdW-DF2": [1.1, 3.2, 4.8], "r²SCAN+rVV10": [0.5, 2.8, 4.4], "optB88-vdW": [0.8, 3.0, 4.6], "RPBE": [0.8, 3.1, 4.6], "range": [0.6, 0.4, 0.4], "range_without_RPBE": [0.6, 0.4, 0.4]}}, "backward": {"rev-vdW-DF2_zero_point_change_to_the_top_eV": -0.02, "rev-vdW-DF2_prefactor_over_the_top_at_300_°C_per_s": "5.6e+12", "log10_rate_constant_per_s": {"rev-vdW-DF2": [2.7, 4.5, 5.7], "r²SCAN+rVV10": [1.5, 3.5, 4.9], "optB88-vdW": [2.7, 4.5, 5.7], "RPBE": [2.5, 4.3, 5.6], "range": [1.2, 1.0, 0.8], "range_without_RPBE": [1.2, 1.0, 0.8]}}}, "in_rev-vdW-DF2": {"apart": {"CHCHC*": "C to 3 Rh; C to 1 Rh; C to 2 Rh", "CH*": "C to 3 Rh", "CHC*": "C to 3 Rh; C to 2 Rh"}, "along_the_path": {"before": {"eV_against_the_top_on_the_structures_mesh": -1.24, "parting_C2–C4_Å": 1.43, "bonded": "C to 3 Rh; C to 1 Rh; C to 2 Rh"}, "top": {"eV_against_the_top_on_the_structures_mesh": 0.0, "parting_C2–C4_Å": 2.04, "bonded": "C to 3 Rh (×2); C to 1 Rh"}, "after": {"eV_against_the_top_on_the_structures_mesh": -0.7, "parting_C2–C4_Å": 3.16, "bonded": "C to 3 Rh (×2); C to 2 Rh"}}, "at_the_top": {"bonds_to_the_slab_Å": {"C1–Rh(s)": [1.99, 2.0, 2.16], "C2–Rh(s)": [2.08], "C4–Rh(s)": [1.96, 2.04, 2.09]}, "own_bonds_Å": {"C1–C2": 1.34, "C2–H3": 1.09, "C4–H5": 1.1}, "bader_charge_e": -0.52, "bader_charges_e": {"C1": -0.27, "C2": -0.16, "H3": 0.14, "C4": -0.34, "H5": 0.11}, "work_function_eV": {"the_layer_alone": 5.8, "with_it": 5.25}, "wavenumbers_cm-1": "449i 270 290 371 398 435 469 510 614 636 846 922 1388 3009 3155", "to_the_nearest_spectators_Å": ["C1–N(l) 3.22", "C4–N(l) 3.26", "C1–N(l) 4.14"], "structure_Å": "C1 0.00 0.00 1.32; C2 0.03 -1.13 2.03; H3 -0.35 -1.54 2.97; C4 1.48 -2.40 1.35; H5 1.68 -2.66 2.40; Rh(s) -0.02 -1.75 0.05; Rh(s) -1.29 0.74 -0.01; Rh(s) 1.38 0.72 0.07; Rh(s) 1.38 -4.00 0.09; Rh(s) 2.73 -1.71 0.01; N(l) 2.83 1.53 1.08; N(l) 1.38 -5.65 1.09; N(l) -4.03 -0.90 1.03"}}, "run_times": ["a search for a fragment's layers with the learned potential PET-MAD (84 atoms): 974 s on 16 vCPUs (AMD EPYC).", "anneals by molecular dynamics, and relaxations with a learned potential, and not DFT (68 atoms): 95 s on one shared H100.", "relaxations with a learned potential, and not DFT (68 atoms): 1 s on one shared H100.", "rev-vdW-DF2 relaxation of a slab in our DFT code, 4 runs (68 atoms): 28 to 37 s each on 16 vCPUs (AMD EPYC).", "rev-vdW-DF2 single point on a slab in our DFT code, with a search for lower electronic states, 3 runs (68 to 73 atoms): 59 to 530 s each on 16 vCPUs (AMD EPYC, Intel Xeon).", "a search for a fragment's poses with the learned potential PET-MAD (69 atoms): 176 s on 16 vCPUs (AMD EPYC).", "a search for a step's saddles with the learned potential PET-MAD, 2 runs (69 to 73 atoms): 501 to 507 s each on 16 vCPUs (AMD EPYC).", "a search for a fragment's poses among spectators with the learned potential PET-MAD (73 atoms): 225 s on 16 vCPUs (Intel Xeon).", "rev-vdW-DF2 search for a saddle and its ends in our DFT code, with the learned potential PET-MAD choosing the steps (73 atoms): 587 s on 16 vCPUs (AMD EPYC).", "r²SCAN+rVV10 single point on a slab in our DFT code, with a search for lower electronic states, 2 runs (68 to 73 atoms): 112 to 186 s each on 16 vCPUs (AMD EPYC).", "optB88-vdW single point on a slab in our DFT code, with a search for lower electronic states, 2 runs (68 to 73 atoms): 33 to 50 s each on 16 vCPUs (AMD EPYC).", "RPBE single point on a slab in our DFT code, with a search for lower electronic states, 2 runs (68 to 73 atoms): 34 to 97 s each on 16 vCPUs (AMD EPYC, Intel Xeon).", "rev-vdW-DF2 force constants of an adsorbate by finite differences in our DFT code (73 atoms): 368 s on 16 vCPUs (AMD EPYC)."]}